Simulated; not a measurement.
{"formula": "Sr3Ti2O6", "space_group": "Immm", "property": "magnetic ground state among collinear orders", "method": {"name": "r²SCAN+U (U = 1.4 eV on Ti)", "program": "dft", "known_error": "On oxides and halides with a U in our tests, it told rightly whether a magnet has a net moment or is an antiferromagnet in 158 of 184, missed measured ordered moments by 0.3 μB on average, and gave an order to 10 of 11 that really have none. Its competing phases and elements may have used one too. Put on one zero, their energies agreed within 0.13 meV per atom in nine of ten, but about one magnetic run in fifty ended in another state."}, "notes": ["The moments are spins alone, and a site's is that within a sphere whose radius is about 0.4 of its atom's shortest bond.", "A U can give moments to a compound with one d electron that really has none, as it does the metal SrVO₃, and VO₂, whose ions really pair.", "With a U, an order of the d orbitals can distort a crystal far more than it really does."], "caution": "Some of these results are doubtful; see the notes after them.", "structure": {"cell": {"a": 3.866, "b": 3.98, "c": 20.189}, "sites": [["Sr", "2a", 0, 0, 0], ["Sr", "4i", 0, 0, 0.1837], ["Ti", "4i", 0, 0, 0.4026], ["O", "4i", 0, 0, 0.3052], ["O", "4j", 0.5, 0, 0.0927], ["O", "4j", 0.5, 0, 0.4158]], "relaxed_in": "r²SCAN+U (U = 1.4 eV on Ti)", "starting_structure": "a calculated one from the Alexandria database"}, "values": {"magnetic_order": "antiferromagnetic", "kind_of_order_is_decided_in_this_method": true, "net_moment_μB_per_formula_unit": 0.0, "site_moments_μB": {"Ti": [0.43, -0.43]}, "list_of_orders": [{"order": "spins opposed in none of the Ti–Ti pairs at 3.90 Å, none at 3.93 Å and all at 6.69 Å (0.2 μB on Ti)", "energy_meV_per_magnetic_atom": -0.1}, {"order": "parallel spins (0.3 μB on Ti)", "energy_meV_per_magnetic_atom": 0}, {"order": "spins opposed in all of the Ti–Ti pairs at 3.90 Å, none at 3.93 Å and all at 6.69 Å (0.2 μB on Ti)", "energy_meV_per_magnetic_atom": 3.0}, {"order": "the ground state's order (spins opposed in none of the Ti–Ti pairs at 3.90 Å, half at 3.93 Å and half at 6.69 Å)", "energy_meV_per_magnetic_atom": 13.5}, {"order": "spins opposed in none of the Ti–Ti pairs at 3.90 Å, all at 3.93 Å and half at 6.69 Å (0.2 μB on only half of the Ti)", "energy_meV_per_magnetic_atom": 19.0}]}, "ground_state": {"method": "r²SCAN+U", "program": "dft", "energy_above_hull_meV_per_atom": 64}, "notes_on_the_results": {"notes": ["By their coarse meshes of k-points, the list's energies can be several meV off.", "The crystal's relaxation began in space group I4/mmm with 11 atoms in the primitive cell, and didn't keep that symmetry.", "The lowest calculated mixture of competing phases rests on the fitted energy of Ti, with which that metal's compounds are usually off by 0.1 eV for each of its atoms, and seldom by over 0.3. Alloys and other metal-rich compounds of Ti are left out in r²SCAN+U, and one of them might lower the mixture.", "Spins are opposed in all of the Ti–Ti pairs at 3.87 Å and in none at 3.93 Å. The pairs that O bridges at over 140° are Ti–O–Ti at 3.87 Å (164°), all opposed; and Ti–O–Ti at 3.98 Å (175°), all parallel.", "This is the lowest state found from ten collinear starts. The list's distances and energies, per Ti, are from rougher runs with fewer k-points, on the structure to which parallel spins first relaxed. With the two compared states relaxed and with the full k-points, this state lies 22 meV per Ti below parallel spins. The order that is lowest in the list has no final run to set against this one, so the pattern of the opposed spins is in doubt. The list leaves out further states, from +21 up.", "This order ends lower than in the list, after a relaxation that strains the crystal by up to 1.7% and shifts atoms by up to 0.10 Å.", "Parallel spins gain 8.2 meV per Ti by a distortion that changes the crystal's symmetry, to which an opposed order led, and the comparison allows for that.", "The electrons with a U may settle in several states, and this is the lowest that a search found in this cell. The orbitals with a U have less symmetry than the starting structure, and the atoms were free to follow.", "The crystal comes out as a metal with its U, which suits insulators: a U favours moments, and an order of charges or orbitals that would open a gap can be missed."]}}